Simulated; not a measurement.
{"material": "amorphous SiO₂/largely crystalline HfO₂ with an oxide layer of 75% Be and 25% Ge", "family": "dipole layers between amorphous silica and largely crystalline hafnia", "design": {"dopant": "Be", "codopant": "Ge", "share": 25}, "added_cations_1e14_per_cm2": {"Be": 5.44, "Ge": 1.81}, "method": "Learned potentials made this structure. NEP89 quenched the two films, and PET-MAD relaxed them, and then, with every mass set to 25 u, melted the middle of the stack at 5000 K, held it at 3200 K for 4.5 ps, cooled it to 1400 K in 9 ps and then to 100 K, and relaxed it. r²SCAN at 500 eV (PAW, Γ point, dipole correction) then relaxed it for up to 12 steps, towards 0.12 eV/Å. Atoms tagged 0 stayed where the potentials put them, and those tagged 2 moved as one body. The undoped stacks' and crystalline oxides' values were calculated beforehand in the DFT code, with the same PAW files. A threshold shift is the vacuum step of a blank, which is the same stack with a layer of HfO₂, less this stack's.", "check_against_measurements": "This method missed its check: for six elements, differences between mean shifts were 0.32 V off, where 0.25 was allowed and predicting no change gives 0.44. That supports a large change's direction, and not its size. The other quantities are unchecked. No measured shift was compared for Be. No measured shift was compared for Ge.", "limits": "There is no silicon channel, gate metal or fixed charge, and the layer was put at the interface by hand. The potentials have no explicit long-range electrostatics. PET-MAD's energies favour large dipoles more than r²SCAN's do, so it probably exaggerates differences between layers. The slab's free faces can set its gap. The melt's height is fixed by an assumed volume for each oxide, which the added thickness mostly repeats.", "note": "This is one small glass. Its step scatters from glass to glass by 0.6 to 1.2 V, depending on the layer, so only the mean of many is a prediction. A state's shares are as the DFT code divides it among the atoms, and another division would give other shares.", "zero_of_the_shifts": "The blank only adds HfO₂ to HfO₂, which should shift nothing, yet its vacuum step lies 0.26 ± 0.05 V from that of the stack with no layer, for an unknown cause. So the zero of these shifts is unsure by about that much, and those from the blank were mostly more negative than the measured ones.", "threshold_shift_of_all_cells_V": {"mean": 0.095, "standard_error": 0.079, "cells": 124, "mean_from_the_stack_with_no_layer": 0.355}, "r2SCAN": {"vacuum_step_hafnia_less_silica_eV": -2.383, "slab_gap_eV": 3.76, "highest_filled_state_shares": {"O": 0.94, "Si": 0.04, "Hf": 0.0, "Be": 0.02, "Ge": 0.01}, "lowest_empty_state_shares": {"O": 0.47, "Si": 0.02, "Hf": 0.31, "Be": 0.01, "Ge": 0.18}, "threshold_shift_V": 0.606, "largest_force_left_eV_per_angstrom": 0.077, "dopants": {"Be": {"effective_coordination_number": 2.94, "oxygen_bond_angstrom": 1.543, "share_of_its_oxygens_on_Si": 0.56, "share_of_its_oxygens_on_Hf": 0.44}, "Ge": {"effective_coordination_number": 3.92, "oxygen_bond_angstrom": 1.766, "share_of_its_oxygens_on_Si": 0.5, "share_of_its_oxygens_on_Hf": 0.25}}, "Si_O_Si_bridges": 38, "oxygens_on_one_Si": 19, "O_O_bonds": 0}, "structure_from_the_learned_potentials": {"cell_angstrom": [10.5, 10.5, 29.0], "elements": "O O Si O Si Si Si O O O O Si O O O O O O O Si O Si O Si O Si Si O O Si O Si O O O O O Si O O Si O Si Si O O Si O O O O Si Si O O O Si O Si O O O O O O O O Si O Si Si O O O O O Hf O O Hf Hf Hf O O Hf O O O O O Hf O O Hf Hf Hf Hf O O O O O Hf O Hf O O O Hf O O O O O O O Hf Hf Hf Hf Hf O Hf Hf O O O O O O Hf O O Hf O O O Hf O O Hf O O O O Be O Ge O Be O Be O O O Be Be O Ge O Be O", "tags": "101011100100100101101010100100100100001110111010000001001110011101100010112121111111211222211212121111211221211222221111112121111111211112211111111111111111111111", "positions_angstrom": [[3.685, 1.328, 10.309], [4.858, 1.587, 7.938], [5.11, 6.998, 9.803], [4.294, 5.002, 7.016], [0.703, 3.265, 11.806], [3.737, 2.323, 11.584], [7.887, 0.77, 15.271], [9.667, 4.363, 6.421], [8.791, 8.791, 8.564], [2.214, 2.821, 11.737], [9.619, 6.216, 8.084], [8.195, 3.984, 7.042], [4.744, 6.176, 11.157], [8.882, 0.385, 5.47], [7.023, 5.058, 6.686], [10.405, 3.282, 10.39], [2.601, 3.229, 6.205], [4.287, 1.69, 12.97], [7.869, 2.653, 10.953], [2.325, 1.642, 6.306], [10.134, 4.563, 16.128], [7.65, 1.052, 6.315], [1.234, 9.388, 11.98], [9.894, 7.629, 8.821], [6.248, 0.327, 15.157], [5.708, 5.776, 7.273], [1.197, 8.036, 6.545], [0.798, 4.967, 12.266], [0.794, 8.129, 8.142], [0.125, 5.529, 6.99], [5.909, 8.314, 10.286], [8.999, 10.402, 8.57], [2.305, 1.253, 7.909], [7.817, 0.968, 16.915], [0.942, 1.291, 5.563], [7.701, 0.554, 7.867], [5.988, 5.991, 8.861], [3.509, 1.893, 8.816], [6.398, 0.321, 10.935], [10.068, 7.246, 12.738], [4.801, 4.911, 12.168], [0.524, 9.231, 5.692], [5.864, 9.352, 11.545], [2.955, 9.738, 15.866], [10.445, 2.502, 12.948], [8.339, 3.732, 8.638], [2.062, 5.8, 13.15], [3.242, 3.494, 8.825], [4.696, 9.592, 7.382], [5.389, 7.23, 6.612], [7.774, 2.646, 6.263], [4.857, 0.524, 6.68], [4.173, 8.086, 7.289], [8.851, 5.184, 10.993], [3.883, 7.493, 8.783], [3.593, 0.827, 5.697], [8.832, 3.748, 10.189], [6.085, 4.718, 13.117], [9.641, 5.782, 12.313], [1.544, 5.079, 7.65], [6.196, 0.616, 5.782], [8.432, 2.153, 14.617], [4.681, 3.582, 11.248], [10.217, 7.563, 10.362], [0.556, 6.672, 5.924], [9.015, 0.473, 10.063], [2.446, 7.14, 12.392], [10.387, 0.167, 6.05], [2.803, 8.039, 6.429], [2.924, 4.26, 7.42], [7.859, 1.02, 11.061], [10.269, 0.291, 7.66], [5.013, 2.722, 20.162], [8.464, 0.984, 20.737], [6.043, 4.472, 21.707], [5.158, 1.29, 17.358], [1.769, 6.219, 22.683], [7.394, 6.038, 19.06], [2.918, 4.481, 18.913], [1.279, 6.146, 19.217], [7.409, 4.514, 14.587], [6.308, 2.883, 17.498], [1.688, 6.064, 17.212], [8.428, 8.042, 20.591], [9.454, 0.97, 22.461], [7.535, 2.675, 19.093], [0.525, 8.018, 19.426], [6.042, 0.972, 21.714], [8.24, 2.72, 22.808], [3.098, 7.97, 22.645], [6.931, 6.225, 21.088], [2.866, 0.981, 18.971], [3.429, 4.927, 13.112], [1.769, 9.716, 22.687], [4.021, 7.99, 20.801], [6.932, 2.721, 21.089], [1.47, 2.567, 19.107], [8.238, 6.214, 22.804], [9.839, 6.138, 18.522], [7.057, 8.146, 17.424], [4.354, 6.613, 16.941], [3.095, 8.015, 18.891], [9.456, 4.47, 22.448], [6.911, 8.981, 12.694], [4.808, 1.757, 14.829], [3.094, 0.968, 22.634], [0.017, 2.712, 21.745], [4.968, 6.231, 20.253], [6.932, 9.722, 21.092], [8.423, 4.423, 20.727], [2.53, 6.219, 20.847], [8.237, 9.716, 22.814], [0.016, 6.218, 21.748], [0.016, 9.716, 21.757], [6.041, 7.972, 21.715], [0.729, 4.465, 23.521], [4.056, 4.467, 20.797], [3.986, 0.948, 20.73], [6.172, 10.052, 17.292], [8.926, 4.417, 18.741], [3.354, 4.835, 16.994], [9.81, 7.463, 16.391], [9.454, 7.97, 22.457], [9.032, 7.952, 18.354], [3.096, 4.472, 22.633], [7.241, 10.173, 19.031], [2.886, 9.03, 14.435], [2.51, 9.69, 20.817], [4.314, 9.208, 16.716], [6.779, 6.16, 15.351], [6.384, 6.185, 17.233], [4.982, 9.709, 20.191], [0.728, 0.97, 23.53], [8.972, 0.924, 18.752], [7.688, 4.423, 17.032], [6.189, 3.03, 15.443], [0.434, 4.286, 19.55], [1.768, 2.717, 22.682], [0.727, 7.965, 23.529], [9.822, 9.756, 18.077], [1.472, 9.712, 18.895], [5.198, 4.458, 17.761], [0.405, 0.934, 19.524], [2.566, 2.754, 20.843], [3.607, 3.291, 15.648], [9.223, 1.764, 13.33], [9.83, 2.649, 17.904], [2.717, 8.872, 12.66], [3.06, 0.863, 15.58], [0.129, 3.31, 16.75], [8.986, 5.03, 13.564], [3.81, 7.916, 17.554], [8.46, 0.636, 12.531], [1.617, 2.917, 17.038], [1.548, 5.954, 14.676], [8.056, 9.748, 13.298], [2.605, 2.237, 16.13], [4.29, 9.378, 12.052], [0.331, 6.15, 15.985], [8.612, 9.971, 14.731], [0.252, 8.166, 11.65], [1.79, 9.493, 16.92]]}, "structure_after_r2SCAN": {"cell_angstrom": [10.5, 10.5, 29.0], "elements": "O O Si O Si Si Si O O O O Si O O O O O O O Si O Si O Si O Si Si O O Si O Si O O O O O Si O O Si O Si Si O O Si O O O O Si Si O O O Si O Si O O O O O O O O Si O Si Si O O O O O Hf O O Hf Hf Hf O O Hf O O O O O Hf O O Hf Hf Hf Hf O O O O O Hf O Hf O O O Hf O O O O O O O Hf Hf Hf Hf Hf O Hf Hf O O O O O O Hf O O Hf O O O Hf O O Hf O O O O Be O Ge O Be O Be O O O Be Be O Ge O Be O", "tags": "101011100100100101101010100100100100001110111010000001001110011101100010112121111111211222211212121111211221211222221111112121111111211112211111111111111111111111", "positions_angstrom": [[3.542, 1.297, 10.306], [4.858, 1.587, 7.938], [5.05, 6.939, 9.813], [4.294, 5.002, 7.016], [0.467, 3.229, 11.906], [3.482, 2.249, 11.605], [7.39, 0.889, 15.25], [9.667, 4.363, 6.421], [8.791, 8.791, 8.564], [1.957, 2.733, 11.794], [9.619, 6.216, 8.084], [8.195, 3.984, 7.042], [4.518, 6.092, 11.095], [8.882, 0.385, 5.47], [7.023, 5.058, 6.686], [10.216, 3.209, 10.478], [2.601, 3.229, 6.205], [3.958, 1.559, 12.98], [7.674, 2.602, 10.9], [2.325, 1.642, 6.306], [9.488, 4.629, 16.013], [7.65, 1.052, 6.315], [1.056, 9.381, 11.915], [9.894, 7.629, 8.821], [5.792, 0.36, 15.076], [5.708, 5.776, 7.273], [1.197, 8.036, 6.545], [0.547, 4.939, 12.328], [0.794, 8.129, 8.142], [0.125, 5.529, 6.99], [5.848, 8.207, 10.402], [8.999, 10.402, 8.57], [2.305, 1.253, 7.909], [7.223, 1.116, 16.879], [0.942, 1.291, 5.563], [7.701, 0.554, 7.867], [5.988, 5.991, 8.861], [3.509, 1.893, 8.816], [6.268, 0.239, 10.94], [9.869, 7.245, 12.746], [4.548, 4.88, 12.167], [0.524, 9.231, 5.692], [5.718, 9.297, 11.602], [2.373, 9.818, 15.822], [10.173, 2.554, 13.09], [8.339, 3.732, 8.638], [1.803, 5.771, 13.197], [3.242, 3.494, 8.825], [4.696, 9.592, 7.382], [5.389, 7.23, 6.612], [7.774, 2.646, 6.263], [4.857, 0.524, 6.68], [4.173, 8.086, 7.289], [8.661, 5.146, 11.008], [3.883, 7.493, 8.783], [3.593, 0.827, 5.697], [8.676, 3.709, 10.211], [5.847, 4.728, 13.09], [9.39, 5.787, 12.331], [1.544, 5.079, 7.65], [6.196, 0.616, 5.782], [7.976, 2.263, 14.581], [4.428, 3.511, 11.321], [10.179, 7.489, 10.362], [0.556, 6.672, 5.924], [8.922, 0.435, 10.088], [2.2, 7.13, 12.491], [10.387, 0.167, 6.05], [2.803, 8.039, 6.429], [2.924, 4.26, 7.42], [7.719, 0.967, 11.04], [10.269, 0.291, 7.66], [4.307, 2.793, 20.072], [7.745, 1.043, 20.674], [5.32, 4.544, 21.634], [4.554, 1.35, 17.142], [1.045, 6.29, 22.611], [6.685, 6.079, 18.99], [2.241, 4.543, 18.807], [0.594, 6.213, 19.151], [7.074, 4.545, 14.631], [5.671, 2.962, 17.42], [1.017, 6.127, 17.172], [7.705, 8.116, 20.519], [8.73, 1.042, 22.389], [6.862, 2.751, 19.048], [-0.163, 8.095, 19.331], [5.318, 1.044, 21.641], [7.516, 2.792, 22.736], [2.375, 8.042, 22.572], [6.208, 6.296, 21.016], [2.193, 1.056, 18.874], [3.179, 4.917, 13.131], [1.046, 9.788, 22.614], [3.308, 8.059, 20.74], [6.209, 2.793, 21.016], [0.805, 2.654, 18.99], [7.514, 6.286, 22.731], [9.16, 6.201, 18.444], [6.461, 8.203, 17.318], [3.703, 6.708, 16.861], [2.412, 8.072, 18.828], [8.732, 4.542, 22.376], [6.732, 8.979, 12.792], [4.279, 1.786, 14.866], [2.371, 1.04, 22.562], [-0.706, 2.784, 21.673], [4.255, 6.301, 20.178], [6.209, 9.794, 21.019], [7.697, 4.502, 20.673], [1.826, 6.282, 20.786], [7.514, 9.788, 22.742], [-0.707, 6.289, 21.675], [-0.708, 9.788, 21.684], [5.318, 8.044, 21.643], [0.006, 4.537, 23.449], [3.336, 4.539, 20.718], [3.271, 1.022, 20.665], [5.593, 10.094, 17.153], [8.257, 4.49, 18.714], [2.689, 4.922, 16.859], [9.251, 7.504, 16.269], [8.731, 8.042, 22.385], [8.424, 8.024, 18.192], [2.373, 4.544, 22.561], [6.539, 10.267, 18.94], [2.522, 9.08, 14.416], [1.791, 9.766, 20.74], [3.705, 9.308, 16.737], [6.281, 6.185, 15.314], [5.729, 6.247, 17.137], [4.264, 9.781, 20.146], [0.005, 1.042, 23.458], [8.313, 1.01, 18.709], [7.076, 4.455, 16.994], [5.666, 3.094, 15.361], [-0.246, 4.353, 19.52], [1.044, 2.789, 22.609], [0.004, 8.036, 23.456], [9.177, 9.855, 17.988], [0.797, 9.79, 18.802], [4.53, 4.524, 17.618], [-0.259, 1.02, 19.472], [1.858, 2.822, 20.767], [3.024, 3.338, 15.584], [8.908, 1.828, 13.382], [9.193, 2.736, 17.853], [2.515, 8.871, 12.64], [2.43, 0.924, 15.511], [-0.537, 3.359, 16.648], [8.642, 5.141, 13.586], [3.142, 7.993, 17.496], [8.277, 0.65, 12.552], [0.951, 2.969, 16.901], [1.232, 5.843, 14.742], [7.832, 9.811, 13.373], [1.969, 2.313, 15.996], [4.124, 9.291, 12.072], [-0.228, 6.182, 15.849], [8.245, 10.129, 14.833], [0.104, 8.137, 11.655], [1.176, 9.515, 16.828]]}, "run_times": ["melt and quench of 2 cells with the learned potential PET-MAD, 64 runs (162 atoms): 2,275 to 5,627 s each on 4 vCPUs (AMD EPYC, Intel Xeon).", "r²SCAN relaxation, 128 runs (162 atoms): 109 to 960 s each on 16 vCPUs (AMD EPYC, Intel Xeon).", "HSE06 single point, 4 runs (162 atoms): 334 to 816 s each on 16 vCPUs (AMD EPYC, Intel Xeon)."]}